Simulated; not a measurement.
{"formula": "La2RhIn8", "space_group": "P4/mmm", "property": "optical response and colour of a metal", "method": {"name": "r²SCAN", "program": "dft", "known_error": "In our tests on 21 metals, its reflectance near 633 nm missed the measured one by 4 percentage points in the median, but by 19 to 28 in copper, TiN and AuAl₂, and in an earlier test by 38 in VN."}, "notes": ["The spectrum is that of independent particles, without local fields or spin–orbit coupling. The free electrons' damping isn't calculated, but taken as 0.1 eV. The transitions between bands are smeared by 0.1 eV, and their lifetimes, which would smooth peaks and dips, are left out.", "A reflectance is a flat surface's at normal incidence, and the colour is that of its mirror reflection in daylight. They and ε are means over polarisations. The film is free-standing and has that mean ε, and the sunlight is AM1.5G. The sphere is far smaller than the wavelength, and a value for a range is a mean over photon energy. The dip is the lowest clear local minimum from 390 to 750 nm, and its place is only rough.", "r²SCAN misplaces the f levels of La, so the transitions from or to them are unreliable.", "The lowest plasmon is taken as the first energy at which ε₁ rises through zero with an ε₂ under 2, or under 5 if that zero is sharp. The strongest peak of energy loss can lie far higher. Over 8 eV ε₁ often grazes zero, so the plasmon can be many eV wide, and another zero could have counted. Its energy hasn't been tested against measurement."], "structure": {"cell": {"a": 4.721, "c": 12.442}, "sites": [["La", "2g", 0, 0, 0.3055], ["Rh", "1a", 0, 0, 0], ["In", "2e", 0, 0.5, 0.5], ["In", "2h", 0.5, 0.5, 0.3055], ["In", "4i", 0, 0.5, 0.1177]], "relaxed_in": "r²SCAN", "starting_structure": "a measured one from the Crystallography Open Database"}, "values": {"unscreened_plasma_energy_of_free_electrons_eV": 4.53, "least_unscreened_plasma_energy_over_polarisations_eV": 3.19, "polarisation_of_plasmon_and_onset": "across c", "lowest_plasmon_eV": 11.96, "interband_onset_eV": null, "reflectance_percent": {"450 nm": 60, "550 nm": 68, "633 nm": 67, "650 nm": 66}, "permittivity_at_633_nm": {"ε1": -10, "ε2": 27}, "dip_in_reflectance": {"wavelength_nm": 740, "reflectance_percent": 64}, "interband_ε2": {"0.5 eV": 56, "0.75 eV": 43, "1 eV": 41, "1.25 eV": 39, "1.5 eV": 29, "2 eV": 26, "3 eV": 9.5, "5 eV": 7.9}, "plasmonic_quality_−ε1/ε2_at_633_nm": 0.37, "colour_CIELAB": {"L*": 85, "a*": -2, "b*": 5, "C*": 6}, "sunlight_absorbed_by_an_opaque_piece_percent": 34, "daylight_through_a_10_nm_film_percent": 20, "width_of_hyperbolic_range_eV": 0.0, "absorption_of_a_small_sphere_in_water_um2_per_um3": {"400 to 700 nm": 17, "700 to 1350 nm": 4.1}, "mean_interband_ε2_from_800_to_2500_nm": 41}, "ground_state": {"method": "r²SCAN", "program": "dft", "energy_above_hull_meV_per_atom": 1, "magnetic_order": "none"}, "notes_on_the_results": {"notes": ["The free electrons' plasma energy is 4.53 eV (5.1 across c and 3.2 along c). The plasmon is given for light polarised across c, where the crystal conducts best. With the transitions between bands, the lowest plasmon lies at 11.96 eV, where that polarisation's ε₁ rises through zero and ε₂, with the free electrons' part, is 0.41.", "For light polarised across c, the ε₂ of the transitions between bands is already over 1 at 0.3 eV, the lowest energy that is looked at, so no onset is given. A clear window, in which it stays under 1 just above the plasmon, is looked for only where the plasmon lies under 5 eV.", "The absorption of a small sphere of it in water has no strong, clear peak between 0.5 and 5 eV, but rises to 68 μm² per μm³ by 5 eV. The sphere's plasmon needs ε₁ near −3.5 and a small ε₂.", "From 0.67 eV to 1.00 eV, ε₁ is negative for one polarisation and positive for another, and that is the widest of several such stretches. But to count as hyperbolic it has to be larger in size than ε₂ in both, and no such range is 0.05 eV wide. Within that stretch it comes nearest at 0.76 eV, where ε is −24 + 42i across c and 6.8 + 61i along c."]}, "run_times": {"this_property": ["r²SCAN single point with independent-particle optics (11 atoms, 256 k-points, 106 empty bands): 20 min on 4 vCPUs (AMD EPYC)."]}}